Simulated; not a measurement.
{"formula": "LaInSe2", "space_group": "Amm2", "property": "Seebeck coefficient against doping and temperature", "of": {"carriers": "electrons"}, "method": {"name": "Boltzmann equation at a constant relaxation time, on HSE06's bands with spin–orbit coupling, as our own script fitted them to its levels and r²SCAN's", "program": "The DFT code and BoltzTraP2 26.3.1", "known_error": "In our tests on 16 doped crystals with gaps under 1 eV in r²SCAN, it missed 66 measured coefficients by 20 μV/K in the median, and nine in ten by under 70."}, "notes": ["BoltzTraP2 interpolated the bands from 461 k-points that symmetry leaves distinct, and misses further points near the edges by about 1 meV.", "The undoped values hang on the gap, and the coefficient above all on the assumption that electrons and holes have the same relaxation time. At 300 K they hold only for a perfect crystal, since a real one's defects can outnumber so few carriers.", "Each mass is that of one parabolic band with as many electrons and the same conductivity or Seebeck coefficient. Those are of the electrons alone, and count the undoped crystal's own among them.", "While one sign of carrier conducts, the coefficient depends on how the relaxation time changes with energy, and not on its length. The second set of values has scattering in proportion to the density of states, which in doped crystals missed measurements by more, nearly always falling short, and sometimes had the wrong sign.", "Doping only moves the Fermi level in the static crystal's bands, which is crude at 10²¹ per cm³. Phonon drag and polarons are left out, and whether the crystal can be so doped or so heated isn't calculated."], "caution": "Some of these results are doubtful; see the notes after them.", "structure": {"cell": {"a": 4.424, "b": 4.167, "c": 11.365}, "sites": [["La", "2a", 0, 0, 0], ["In", "2b", 0.5, 0, 0.2112], ["Se", "2a", 0, 0, 0.7139], ["Se", "2b", 0.5, 0, 0.4428]], "relaxed_in": "r²SCAN+rVV10", "starting_structure": "a calculated one from the Alexandria database"}, "values": {"net_doping_per_cm3": [1e+18, 1e+19, 1e+20, 1e+21], "seebeck_coefficient_microvolt_per_K": {"300 K": [-513, -319, -137, -32], "600 K": [-62, -346, -200, -63], "900 K": [25, -114, -235, -91]}, "seebeck_coefficient_with_scattering_by_density_of_states_microvolt_per_K": {"300 K": [-449, -267, -117, -17], "600 K": [212, -200, -177, -29], "900 K": [170, 99, -182, -44]}, "seebeck_coefficient_by_axis_microvolt_per_K": {"a": {"300 K": [-518, -325, -140, -32], "600 K": [-38, -345, -203, -66], "900 K": [35, -104, -238, -95]}, "b": {"300 K": [-516, -322, -139, -30], "600 K": [-154, -362, -200, -59], "900 K": [-34, -168, -236, -85]}, "c": {"300 K": [-441, -250, -67, -63], "600 K": [268, -146, -135, -95], "900 K": [253, 205, -153, -120]}}, "conductivity_over_relaxation_time_1e18_per_ohm_m_s": {"300 K": [0.053, 0.53, 5.1, 46], "600 K": [0.23, 0.55, 5.0, 47], "900 K": [1.2, 1.2, 4.9, 46]}, "conductivity_over_relaxation_time_by_axis_1e18_per_ohm_m_s": {"a": {"300 K": [0.069, 0.69, 6.9, 65], "600 K": [0.33, 0.74, 6.7, 66], "900 K": [1.7, 1.7, 6.8, 66]}, "b": {"300 K": [0.082, 0.82, 8.1, 72], "600 K": [0.31, 0.85, 7.8, 72], "900 K": [1.5, 1.7, 7.7, 70]}, "c": {"300 K": [0.0088, 0.083, 0.49, 2.7], "600 K": [0.062, 0.059, 0.35, 2.7], "900 K": [0.31, 0.23, 0.32, 2.8]}}, "undoped_seebeck_coefficient_microvolt_per_K": {"300 K": 59, "600 K": 41, "900 K": 41}, "undoped_seebeck_coefficient_with_scattering_by_density_of_states_microvolt_per_K": {"300 K": 456, "600 K": 252, "900 K": 175}, "undoped_seebeck_coefficient_by_axis_microvolt_per_K": {"a": {"300 K": 112, "600 K": 64, "900 K": 51}, "b": {"300 K": -107, "600 K": -51, "900 K": -16}, "c": {"300 K": 404, "600 K": 303, "900 K": 256}}, "undoped_conductivity_over_relaxation_time_1e18_per_ohm_m_s": {"300 K": 0.0039, "600 K": 0.24, "900 K": 1.2}, "undoped_conductivity_over_relaxation_time_by_axis_1e18_per_ohm_m_s": {"a": {"300 K": 0.0056, "600 K": 0.34, "900 K": 1.7}, "b": {"300 K": 0.0048, "600 K": 0.3, "900 K": 1.5}, "c": {"300 K": 0.0015, "600 K": 0.075, "900 K": 0.33}}, "undoped_carriers_of_each_sign_per_cm3": {"300 K": 3.1e+16, "600 K": 1.9e+18, "900 K": 9.3e+18}, "fermi_level_above_the_conduction_band_bottom_eV": {"300 K": [-0.09, -0.03, 0.06, 0.35], "600 K": [-0.18, -0.11, 0.03, 0.34], "900 K": [-0.21, -0.18, -0.02, 0.32]}, "conductivity_mass_in_electron_masses": {"300 K": [0.53, 0.53, 0.55, 0.61], "600 K": [0.56, 0.56, 0.57, 0.6], "900 K": [0.58, 0.58, 0.58, 0.61]}, "seebeck_mass_in_electron_masses": {"300 K": [1.2, 1.2, 1.2, 1.1], "600 K": [1.1, 1.1, 1.0, 1.1], "900 K": [1.0, 1.0, 1.0, 1.1]}, "highest_power_factor_over_relaxation_time_1e10_W_per_m_K2_s": {"300 K": 9.7, "600 K": 21, "900 K": 38}, "doping_at_that_power_factor_per_cm3": {"300 K": 8e+19, "600 K": 2e+20, "900 K": 1e+21}, "seebeck_coefficient_at_that_power_factor_microvolt_per_K": {"300 K": -154, "600 K": -160, "900 K": -91}, "with_a_coefficient_of_at_least_100_microvolt_per_K": {"highest_power_factor_over_relaxation_time_1e10_W_per_m_K2_s": {"900 K": 37}, "doping_at_that_power_factor_per_cm3": {"900 K": 8e+20}, "seebeck_coefficient_at_that_power_factor_microvolt_per_K": {"900 K": -101}}, "gap_of_these_bands_eV": 0.32}, "ground_state": {"method": "r²SCAN+rVV10", "program": "dft", "energy_above_hull_meV_per_atom": 22, "magnetic_order": "none"}, "notes_on_the_results": {"notes": ["The bands are r²SCAN's, corrected by a fit to HSE06's own levels at 65 k-points. Near the edges the fit misses a point that is left out of it by about 6 meV, on average.", "The bands have a gap of 0.32 eV, against a gap of 0.19 eV in r²SCAN with spin–orbit coupling. HSE06 places f bands only roughly, so these results would be unreliable if the narrow f bands of La lay near a band edge, which this calculation doesn't tell.", "Within 0.3 eV of their bottom, the conduction bands have minima at a point near k = (0, 0, 0.62) (2 valleys) and at a point near k = (0.5, 0, 0.46) (2 valleys, 0.24 eV higher). Here k is in the reciprocal axes of the conventional cell. Valleys with a barrier of under 15 meV between them count as one.", "The undoped crystal's own electrons and holes change the coefficient by 10 μV/K or more up to 10¹⁹ per cm³ at 600 K and up to 10²⁰ at 900 K, and the second set's often at heavier doping and lower temperature too. Those values, of which some even have their sign reversed, hang on the gap, and on giving electrons and holes the same relaxation time.", "The values without an axis are for grains of all orientations side by side. It can conduct under 5% as well along c as it does at best, so the coefficient there is of little use, and a few carriers of the other sign can set it.", "The highest power factor is sought among the dopings of 10¹⁷ to 10²¹ per cm³ that give the coefficient the carriers' own sign, and leave the Fermi level within 0.5 eV of the gap. At 900 K it is still rising at one of those limits. At 900 K its coefficient is under 100 μV/K in size, so the carriers' own conduction of heat would leave a poor thermoelectric.", "The remaining notes are on the crystal's structure and ground state.", "In r²SCAN+rVV10, a gap as narrow as this crystal's is often half the real one, or less."]}, "run_times": {"this_property": ["r²SCAN single point, 2 runs (4 atoms): 7 s (100 k-points) and 12 s (420 k-points) on 4 vCPUs (AMD EPYC).", "r²SCAN single point with band energies, 3 runs (4 atoms, 200 k-points): from 8 s (bands at 14 k-points) to 17 s (bands at 216 k-points) on 4 vCPUs (AMD EPYC), summing to 36 s.", "r²SCAN+SOC single point with band energies, 5 runs (4 atoms, 200 k-points): from 8 s (bands at 80 k-points) to 19 s (bands at 151 k-points) on 16 vCPUs, summing to 79 s.", "r²SCAN+SOC single point with band energies, 3 runs (4 atoms, 200 k-points): from 25 s (bands at 4 k-points) to 41 s (bands at 19 k-points) on 4 vCPUs (Intel Xeon), summing to 99 s.", "Gaussian-process model of a hybrid's correction to the bands, 3 runs: 2 s each on 4 vCPUs (AMD EPYC), summing to 6 s.", "HSE06+SOC single point with band energies, 2 runs (4 atoms, 72 k-points, light settings): 38 s (bands at 24 k-points) and 1.9 min (bands at 19 k-points) on 16 vCPUs.", "BoltzTraP2, band interpolation and Boltzmann transport (4 atoms, 6 bands, 461 irreducible k-points): 30 s on 4 vCPUs (AMD EPYC).", "BoltzTraP2, band interpolation and search for valleys (4 atoms, 6 bands, 461 irreducible k-points): 25 s on 4 vCPUs (AMD EPYC).", "Together these used 77 vCPU-minutes."]}}